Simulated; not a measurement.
{"formula": "Ca3PtSn5", "space_group": "P-62m", "property": "Bader charges", "method": {"name": "r²SCAN, with Bader's analysis of the density", "program": "our DFT code", "known_error": "In our tests on over 100 crystals, our DFT code's and VASP's mean charges of an element differed by 0.01 e in the median, and by about 0.3 e at most, in perchlorates, where our DFT code's match a calculation with all the electrons."}, "notes": ["Sites are numbered by element in the order of the structure's list, and are given only where an element's atoms differ by 0.05 e or more.", "A Bader charge is not an oxidation state: in a salt it's usually smaller, and in an alloy it also counts how the atoms share the space.", "Our own script averages the atoms' charges, and gives any maximum of the density on a bond between two like atoms of a non-metal or metalloid to those atoms.", "Electrons between the atoms, as in an electride, count as an atom's unless the density has a maximum there.", "The values leave out spin–orbit coupling."], "structure": {"cell": {"a": 7.788, "c": 4.475}, "sites": [["Ca", "3f", 0.3927, 0, 0], ["Pt", "1a", 0, 0, 0], ["Sn", "2d", "1/3", "2/3", 0.5], ["Sn", "3g", 0.7656, 0, 0.5]], "relaxed_in": "r²SCAN", "starting_structure": "a calculated one from the Alexandria database"}, "values": {"mean_charges_e": {"Ca": 1.38, "Pt": -1.38, "Sn": -0.55}, "charges_of_unlike_sites_e": {"Sn1": -1.16, "Sn2": -0.15}, "mean_basin_volumes_Å3": {"Ca": 15.0, "Pt": 27.5, "Sn": 32.5}}, "ground_state": {"method": "r²SCAN", "program": "our DFT code", "energy_above_hull_meV_per_atom": 46, "magnetic_order": "none"}, "run_times": {"this_property": ["Our DFT code, r²SCAN single point with Bader charges (9 atoms, 539 k-points): 35 s on 4 vCPUs (AMD EPYC)."]}}